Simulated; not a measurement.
{"formula": "CdSiAsP", "space_group": "I2_12_12_1", "property": "spin–orbit splittings at the band edges", "method": {"name": "r²SCAN with spin–orbit coupling", "program": "dft", "known_error": "In our tests on 11 semiconductors with no atom heavier than tellurium, r²SCAN's split-off energies were typically 5% under the measured ones (in Carrier and Wei, arXiv:cond-mat/0403409), while its gaps are usually too narrow, and its spin splittings have had only one test against measurement (Sakano et al., arXiv:1205.3005)."}, "notes": ["The bands, and so the gap, were made self-consistent with spin–orbit coupling, with no atom moved.", "Coordinates of k are in the reciprocal axes of the conventional cell.", "The remaining notes are on the crystal's structure and ground state.", "The gap in r²SCAN is typically 20 to 30% too narrow, by our tests."], "values": {"r²SCAN_gap_without_the_coupling_eV": 1.49, "r²SCAN_gap_with_the_coupling_eV": 1.47, "valence_top_at": "near k = (0, 0.02, 0)", "conduction_bottom_at": "Γ", "valence_split_off_energy_eV": 0.19, "valence_spin_splitting_meV": 9, "valence_spin_splitting_coefficient_α_eV_Å": 0.27, "conduction_spin_splitting_meV": 0, "conduction_spin_splitting_coefficient_α_eV_Å": 0.09}, "structure": {"cell": {"a": 5.765, "b": 5.845, "c": 10.705}, "sites": [["Cd", "4c", 0, 0.25, 0.1172], ["Si", "4c", 0, 0.25, 0.6209], ["As", "4a", 0.2882, 0, 0.25], ["P", "4b", 0.25, 0.5486, 0]], "relaxed_in": "r²SCAN", "starting_structure": "a calculated one, made by putting other elements into a structure from the Materials Project or the Crystallography Open Database and relaxing it with the learned potential PET-OMat"}, "ground_state": {"method": "r²SCAN", "program": "dft", "energy_above_hull_meV_per_atom": 6, "magnetic_order": "none"}, "notes_on_the_results": {"notes": ["Without the coupling, the valence edge at Γ has three levels within 279 meV. With it, the second pair of levels there lies 198 meV lower than the first, and the third 364 meV lower. That fits one threefold level which the crystal field has split, with a split-off energy of 193 meV, though the levels' orbitals weren't examined.", "Without the coupling, the conduction edge isn't a threefold level that lies clear of the other bands, so it gets no split-off energy.", "Spins at the valence edge: the band's two branches lie 9.2 meV apart. The edge lies 0.017 Å⁻¹ from Γ, where time reversal makes them meet, and 1.9 meV higher than the band there. Near Γ they part by 2αk, with a linear coefficient α of 0.27 eV Å along [0 1 0], 0.19 along [1 0 0], and next to nothing at right angles to both. The spins turn the opposite way to k as k goes round the point, in Dresselhaus's pattern. Their component along any one axis makes up at most 69% of their squared length, with each direction of k weighted by its splitting squared.", "Spins at the conduction edge: the band's two branches lie within 1 meV of each other. Near Γ they part by 2αk, with a linear coefficient α of 0.09 eV Å across [0 0 1] and next to nothing along it. The spins turn the opposite way to k as k goes round the point, in Dresselhaus's pattern. Their component along any one axis makes up at most 56% of their squared length, with each direction of k weighted by its splitting squared."]}, "run_times": {"this_property": ["r²SCAN+SOC single point with band energies (8 atoms, 72 k-points, with a search for the band edges): 77 s on 16 vCPUs (AMD EPYC)."]}}